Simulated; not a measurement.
{"formula": "HfTiO4", "space_group": "I-4m2", "property": "second-order optical susceptibility", "method": {"name": "r²SCAN perturbation theory to third order, for the electrons at low frequency with the ions held", "program": "The DFT code, with our own scripts for the figures over directions", "known_error": "In our tests on 17 crystals with gaps over 1.5 eV in r²SCAN, a main entry was typically 15% from the one measured with infrared light and at worst 3 times it, in NaNO₂, and small entries were far rougher."}, "notes": ["The response has local fields but no excitons, and keeps r²SCAN's own gap, which is about 2.6 eV on its k-mesh, though a mesh can miss the band edges.", "d is half of χ⁽²⁾, in Voigt's notation with x, y and z along a, b and c. Symmetry, and Kleinman's at low frequency, gives the entries that aren't listed, and all change sign in the inverted crystal.", "A powder's d is Kurtz and Perry's root mean square over orientations, which ignores phase matching. The largest d is a size, without its sign.", "Miller's ratio is the powder's d over the cube of the mean linear susceptibility.", "The values leave out spin–orbit coupling.", "The remaining notes are on the crystal's structure and ground state.", "The gap in r²SCAN is typically 20 to 30% too narrow, by our tests."], "caution": "Some of these results are doubtful; see the notes after them.", "values": {"powder_d_pm_per_V": 8.12, "largest_d_with_pump_and_harmonic_polarised_alike_pm_per_V": 11.1, "light_polarised_for_that_d": "at θ = 55° from z and φ = 0° from x", "d_pm_per_V": {"d31": 9.61}, "refractive_indices_for_light_polarised": {"across c": 2.263, "along c": 2.141}, "miller_ratio_pm_per_V": 0.133}, "measured": ["Measured on HfTiO4 (orthorhombic, Pbcn): refractive index 2.2 (film, at 550 nm, annealed, XPS Hf:Ti 0.38:0.62).", "Measured on HfTiO4 (orthorhombic, Pbcn): refractive index 2.08 (film, at 550 nm, as deposited, XPS Hf:Ti 0.48:0.52)."], "structure": {"cell": {"a": 3.889, "c": 10.081}, "sites": [["Hf", "2a", 0, 0, 0], ["Ti", "2c", 0, 0.5, 0.25], ["O", "4e", 0, 0, 0.2131], ["O", "4f", 0, 0.5, 0.0546]], "relaxed_in": "r²SCAN", "starting_structure": "a calculated one from the Open Quantum Materials Database"}, "ground_state": {"method": "r²SCAN", "program": "dft", "energy_above_hull_meV_per_atom": 46, "magnetic_order": "none"}, "notes_on_the_results": {"notes": ["A vibration at Γ is imaginary, at 131i cm⁻¹, so in r²SCAN the crystal would distort, unless zero-point motion or heat holds it. The values are for the structure as it stands.", "The remaining notes are on the crystal's structure and ground state.", "Another structure of this formula, one from the Materials Project in space group P1, lies 17 meV per atom below the crystal."]}, "run_times": {"this_property": ["r²SCAN DFPT Raman tensors and χ⁽²⁾ with their ground state (6 atoms, 6×6×6 k-mesh, further k-points of its own for the field's response): 32 s on 16 vCPUs (AMD EPYC)."]}}